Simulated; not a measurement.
{"formula": "PdCu3Zn6", "space_group": "P2_1/m", "property": "Bader charges", "method": {"name": "r²SCAN, with Bader's analysis of the density", "program": "our DFT code", "known_error": "In our tests on over 100 crystals, our DFT code's and VASP's mean charges of an element differed by 0.01 e in the median, and by about 0.3 e at most, in perchlorates, where our DFT code's match a calculation with all the electrons."}, "notes": ["Sites are numbered by element in the order of the structure's list, and are given only where an element's atoms differ by 0.05 e or more.", "A Bader charge is not an oxidation state: in a salt it's usually smaller, and in an alloy it also counts how the atoms share the space.", "Our own script averages the atoms' charges, and gives any maximum of the density on a bond between two like atoms of a non-metal or metalloid to those atoms.", "Electrons between the atoms, as in an electride, count as an atom's unless the density has a maximum there."], "caution": "The crystal's structure or ground state is in some doubt; see the notes after the results.", "values": {"mean_charges_e": {"Pd": -0.58, "Cu": -0.18, "Zn": 0.19}, "charges_of_unlike_sites_e": {"Zn1": 0.26, "Zn2": 0.16, "Zn3": 0.13, "Zn4": 0.27, "Zn5": 0.17, "Zn6": 0.12}, "mean_basin_volumes_Å3": {"Pd": 17.1, "Cu": 12.9, "Zn": 12.5}}, "structure": {"cell": {"a": 7.846, "b": 3.918, "c": 8.544, "beta": 96.41}, "sites": [["Pd", "2e", 0.0611, 0.25, 0.3918], ["Cu", "2e", 0.2538, 0.25, 0.0112], ["Cu", "2e", 0.4459, 0.25, 0.5988], ["Cu", "2e", 0.6526, 0.25, 0.1897], ["Zn", "2e", 0.1566, 0.25, 0.7072], ["Zn", "2e", 0.3711, 0.25, 0.305], ["Zn", "2e", 0.54, 0.25, 0.8973], ["Zn", "2e", 0.7434, 0.25, 0.487], ["Zn", "2e", 0.8425, 0.25, 0.7952], ["Zn", "2e", 0.9443, 0.25, 0.093]], "relaxed_in": "r²SCAN", "starting_structure": "a calculated one from the Alexandria database"}, "ground_state": {"method": "r²SCAN", "program": "our DFT code", "energy_above_hull_meV_per_atom": 31, "magnetic_order": "none"}, "notes_on_the_results": {"notes": ["The remaining notes are on the crystal's structure and ground state.", "Started from a learned potential's guess instead, DFT relaxes the crystal into another form, with space group P2_1/m and 13.03 Å³ per atom, which is 8 meV per atom lower, and which the energy above the hull doesn't count."]}, "run_times": {"this_property": ["Our DFT code, r²SCAN single point with Bader charges (20 atoms, 350 k-points): 61 s on 16 vCPUs (Intel Xeon)."]}}